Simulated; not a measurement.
{"film": "CoSi", "face": "CoSi(100)", "precursor": "Co(CO)3(NO)", "co_reactants": ["Si2H6"], "about": "A calculated cycle of thermal atomic layer deposition (ALD), in growth on one face of the film itself, so it says nothing of nucleation on another material. Its values are calculated, and use a measurement only where they say so. The precursor and the process may never have been tried, and volatility wasn't calculated. * marks an adsorbed species, (g) a gas and (s) a solid. Formulas show which atoms are joined, and no multiple bonds.", "caveat": "In rev-vdW-DF2's tests of this slab with Cl, CO and an adatom, a finer k-mesh than the energies' moved an energy of adsorption by up to 0.008 eV (0.5%), a wider cell (where the site was the same) by 0.005 eV (0.3%), and more held layers by 0.01 eV (0.7%), where the percentages are of those energies' mean size. The clean slab has no moment in rev-vdW-DF2, but r²SCAN+rVV10 has a magnetic state that is 20 meV an atom lower, which isn't used.", "series": ["Thermal ALD on CoSi(100) with Si2H6, in which the metal's precursor changes", "Thermal ALD on CoSi(100) from Co(CO)3(NO), in which the co-reactant changes", "Thermal ALD from Co(CO)3(NO) and Si2H6, in which the film or its face changes"], "conditions": "Co(CO)3(NO) at 10 Pa for 2 s, then Si2H6 at 100 Pa for 10 s, each followed by 5 s in vacuum.", "method": {"slab": "The slab was cut from the crystal at rev-vdW-DF2's lattice (a = 4.419 Å), and is 7.5 Å thick, with its lowest 50% of atoms held and Co and Si outermost. In rev-vdW-DF2 it had the lowest surface energy, by only 1 to 3%, of 29 endings of 6 low-index faces that aren't polar, each in its smallest cell, at chemical potentials midway between those of the film's equilibria with its two neighbouring solids.", "dft": "Plane-wave PAW DFT in our DFT code. Each adsorbed fragment and each step was calculated alone on a slab about 11 to 14 Å wide. Learned potentials proposed poses and paths, and rev-vdW-DF2 gave the structures and the adsorbates' harmonic vibrations. r²SCAN+rVV10, optB88-vdW and RPBE are single points on those. optB88-vdW is close kin to rev-vdW-DF2, so their agreement shows little. RPBE has no dispersion, and can leave a molecule unbound on those structures, which acts as a false barrier to its landing, so its kinetics means little for bulky precursors. r²SCAN+rVV10 would make this slab a magnet, so for states with a moment it ran without spin, and rev-vdW-DF2's change with spin was added. ", "network": "The steps were listed by rule: the loss of each ligand, the scissions of small fragments, chosen transfers of H and of ligands, and the ways to volatile products. A step outside that list may be faster. A metal complex or silane that any of our cycles doses is taken only in the pose in which it lands, even where a step makes it on the face. Some have a form that is lower by 0.2 to about 2 eV, so such a step can be far too slow. No step here joins C* to C2*, which can matter. ", "rates": "Harmonic transition-state theory, on the adsorbates' own modes less a saddle's lowest, with those under 50 cm⁻¹ raised to that, and ideal gases with their full entropy. There's no tunnelling, and equivalent paths count once. Diffusion and a molecule's landing in its adsorbed state are assumed to have no barrier. An atom joins or leaves a solid, with no barrier, as a bare adatom. On a flat face a lone one usually lies well above the solid, so the last ligand may leave more easily at a real step or island. A metal atom can also do so with one of the face's O, as at a kink, and in a further run with one halogen. Either can give etching, which may or may not be real. Where DFT's layers of a compound film's own elements, or of Al or Zn, gather into islands, atoms also pass straight between those and the solids, which can speed etching as well as growth, though a step's values are a lone adatom's. Other atoms first have to leave theirs.", "simulation": "Our own mean-field rate equations, with 15 sites a nm² and nothing fitted to measurements, ran from the clean face for up to 100 cycles. Residues can go on building up for thousands, so even a growth that isn't marked as still changing may later fall, or stop. By-products never return, one with a metal, Si or B but no C or H leaves no faster than its vapour pressure in that functional allows (where it isn't also a reactant, and the calculated solids and 100 Pa of O2 can make it up; RPBE's is often many powers of ten above the others', and can give false etching), and the face keeps its structure. In a cycle, residues stay on top and block the face, and a solid that their chemical potentials favour is only noted. The precursor was also run by itself, on the steps that all its cycles on this face share, and once more with its metal's carbides, nitrides, oxides and phosphides free to grow and one atomic layer of the film within reach. Any carbon of its own can also become graphite, with no barrier, in a third such run, and in no other. In those three its own O, and its N except on a nitride, are crowded as its other fragments are. No other solid has a surface of its own, so the model can miss the growth of an oxide that ends a real window. The cycles ended sooner only where they repeated exactly, or were very slow to integrate. Any others are marked as still changing if their deposit varied by over 5% plus 0.005 atoms a nm² in the last 30, unless they swing. A swing's mean can depend on the time steps. The metal and each calculated compound of the film's two elements can grow, with no barrier to nucleation or to mixing, though a bare metal atom reaches a compound only through its pure solid, and one atomic layer of the earlier film can react in each cycle, or in the whole of a reactant's run by itself. Many windows rest on that depth. Si or B that nothing takes up stays adsorbed, so its dose limits itself by assumption. Bare foreign adatoms that are under 1e-20 a site name no solid, unless the face also holds islands of them, or bare carbon chains.", "crowding": "A fragment's binding weakens as in DFT's layers of it, or of one with the same two or more atoms other than H, and steeply beyond the densest, which a small cell can make too sharp for a large ligand. Any other, and NH3, is raised by the layer's spreading pressure times its van der Waals footprint, and if it's volatile by at most its binding. Any attraction in DFT's layers is left out, unless single atoms gather into islands. A gas with a calculated vapour pressure counts as volatile above 1e-4 Pa, a sharp switch that can itself start or stop the growth. Only this cycle's own layers lend their curves, so another cycle on this face may crowd the same fragment differently. A molecule that may lie on top of the layer takes almost no room, so one that evaporates slowly can pile up past a layer. A metal complex's saddle is raised as its reactants are, and any other by the mean of its two sides. There are no hydrogen bonds between unlike species, so NH3 and H2O are hindered too much. In 5678 of our rev-vdW-DF2 calculations of a fragment or a saddle in a layer of another, made after this rule was chosen, the mean rise was 0.52 eV, and 0.80 eV by this rule, whose mean error was 0.50 eV (77% of the rises' mean size). 40% of those layers were of O, CO, Cl or F, and 75% on pure metals. A full layer can jam, since a step's products need their whole size in it, which can give a false lack of growth. Growth can be very sensitive to those sizes: making one residue 7% smaller cut one cycle's a hundredfold, and giving fragments that differ only in H their own sizes, in place of one, moved some onsets by over 200 K, in several functionals alike. The model also assumes that H crowds only H, that bare metal atoms crowd only each other, that a co-reactant's own O, N, halogen, Si, B, Al or Zn species crowd only each other (but for O beside a halide or oxide precursor), and that all the rest crowd each other. In DFT's layers those groups do crowd each other. The assumption stands in for a real layer's defects and for reactions on top of it, so the groups' amounts can add up to more than a real face holds. One further run has a single group."}, "checks_against_measurements": ["This model missed our pass mark against published processes (70% of each outcome right, and temperatures within 50 K, better than guessing their median and 75% in order). So did an earlier version, whose cases guided its changes. It ran at its own doses, on flat faces, and is fitted to no case, but wasn't built blind to any. Growth counted, self-limited or not, at any temperature that the paper tried, unless one foreign solid stayed favoured. The figures are rev-vdW-DF2's. Its new cases are too few for a pass. Of 6 processes that grew the metal, it grew it in 3, but all of those are just old cases with one more dose. In 6 that grew an oxide or a nitride, it grew no metal, but nothing else either. For 7 precursors, its temperatures of decomposition were a mean 219 K from the published ones (42% of the absolute temperature; +162 K with its sign), or 120 K (23%; +40 K) if their carbon can become graphite, against 85 K for guessing their median. Many of the published ones are only upper bounds, and one is disputed. On the old cases, which are no test of the changes, it grew the metal in 19 of the 24 that did (RPBE in 4, and rev-vdW-DF2 in 2 if every adsorbate crowds every other), and wrongly in 3 of the 11 that didn't. It was off by 78 K (16%; +58 K) in 18 lowest reported temperatures of growth, against 47 K for guessing, and by 267 K (50%; +255 K) in 8 of decomposition, or 126 K (24%; +37 K) with graphite, against 86 K. Temperatures outside 50 to 650 °C count as those ends, and without graphite 9 of the 15 precursors didn't decompose below 650 °C. Most of the processes that grew the metal burn the ligands of Ru, Rh or Ir, and none confirms the model's growth from a chloride, or of a silicide or an aluminide.", "Against the tabulated enthalpies of 26 whole reactions of 12 precursors (halides, carbonyls and RuO₄), for each molecule of precursor, the mean absolute error was 1.57 eV (47% of the mean size) in rev-vdW-DF2, 1.59 (47%) in r²SCAN+rVV10, 1.94 (57%) in optB88-vdW and 1.76 (52%) in RPBE. Every one was too far uphill in every method, so the methods' spread doesn't show this error. VASP repeated three of them in all but RPBE, and was a further 0.05 to 0.36 eV uphill (2% to 13% of the error). In rev-vdW-DF2, 93 differences between them of over 0.3 eV (5.1 on average) were 15% off, and 95% had the right sign. So rev-vdW-DF2 missed our pass mark (0.5 eV and 15%). For 3 that burn two precursors' ligands, the mean absolute error was 5.53 eV (8.9% of the mean size) in rev-vdW-DF2, 4.46 (7.1%) in r²SCAN+rVV10, 5.67 (9.1%) in optB88-vdW and 4.88 (7.8%) in RPBE. So rev-vdW-DF2 missed our pass mark (the same).", "Against 15 barriers of small molecules on Ru, Rh, Ir and NiAl, derived from measurements (three are those of functionals that match molecular beams, one of them RPBE), the mean absolute error was 0.41 eV (46% of the mean size) in rev-vdW-DF2, 0.50 (55%) in r²SCAN+rVV10, 0.35 (39%) in optB88-vdW and 0.16 (18%) in RPBE. On average rev-vdW-DF2 put the 7 from the gas 0.56 eV (77%) too low, the 5 splittings on the surface 0.29 eV (31%) too low and the 3 recombinations 0.28 eV (22%) too high. In rev-vdW-DF2, 29 differences between them of over 0.2 eV (0.87 on average) were 58% off, and 86% had the right sign. So rev-vdW-DF2 missed our pass mark (0.2 eV and 25%, with differences under 50% off and 85% right in sign). RPBE met it. Trends between faces are barely tested. No measured case had a halogen, a precursor or a large ligand, or was on Mo or a silicide.", "Against 9 binding energies of H, O and small molecules on Ru, Rh and Ir, derived from measurements, the mean absolute error was 0.33 eV (29% of the mean size) in rev-vdW-DF2, 0.49 (43%) in r²SCAN+rVV10, 0.33 (29%) in optB88-vdW and 0.29 (25%) in RPBE. In rev-vdW-DF2, all of them were too strong. RPBE's error is mostly that of NH₃ and two alkanes, which it binds too weakly or not at all. In rev-vdW-DF2, 7 differences between them of over 0.2 eV (0.61 on average) were 25% off, and 100% had the right sign. So rev-vdW-DF2 missed our pass mark (0.2 eV and 25%, with differences under 50% off and 85% right in sign). Trends between faces are barely tested. No measured case had a halogen, a precursor or a large ligand, or was on Mo or a compound."], "this_network": {"fragments": 54, "steps": {"with a saddle": 73, "with no saddle on their lowest proposed path": 4, "with an estimated top": 2}, "layers": 20}, "how_steps_are_given": "Each functional's list is the reaction energy and the barrier (electronic, in eV), and log10 of the rate constant per second at 200, 300 and 400 °C. All are for the bare face, and count from reactants that lie apart, so crowding changes them. A rate is the constant times each reactant's coverage, and a landing's is for one site at its dose's pressure. The bonds and the prefactor are rev-vdW-DF2's, and the prefactor goes with the electronic barrier at 300 °C. The lists of fastest steps rank only scissions, chosen transfers and desorption, and not additions or most other reverse steps, which may be faster.", "cycle": {"simulation": "rev-vdW-DF2's at 250 °C", "outcome": "growth, off the film's composition, with solid SiO2 favoured; the deposit rises steeply with a longer dose of Co(CO)3(NO), to several layers; the precursor by itself deposits more if its residues can form CoN (which is unstable to its elements at 300 °C, and so stands for an impure film)", "its last cycle's balance for each Co atom, to two figures, without traces but with side reactions, which an endless supply of gas can make huge": "Co(CO)3(NO)(g) + Si2H6(g) → CoSi2(s) + 3 CO(g) + 3 H2(g) + 0.99 NO(g)", "route": "One closed route along that cycle's net flows, for one unit of CoSi2. Others run beside it, so its net reaction needn't be the balance.", "net": {"reaction": "Co(CO)3(NO)(g) + Si2H6(g) → CoSi2(s) + 3 CO(g) + 3 H2(g) + NO(g)", "electronic energy, and free energy at 200, 300 and 400 °C with each gas at 1 bar, in eV": {"rev-vdW-DF2": [1.96, -1.21, -1.81, -2.4], "r²SCAN+rVV10": [1.87, -1.3, -1.9, -2.49], "optB88-vdW": [2.16, -1.01, -1.61, -2.2], "RPBE": [2.15, -1.02, -1.62, -2.21]}, "agreement": "The functionals agree on the sign at 300 °C, where they differ by up to 0.29 eV, or 17% of its mean size.", "by_other_methods": {"about": "Enthalpy at 298 K, partly from measurement. The gases and the solid's free atoms are in each method, in Gaussians, with rev-vdW-DF2's vibrations. The atoms condense by their elements' measured enthalpies of sublimation (CRC Handbook, 2000), and a compound forms from its elements in rev-vdW-DF2. It has no spin–orbit coupling, whose lowering of a heavy atom would put deposition further downhill. No rate or simulation uses it. Against the tabulated enthalpies of 12 reductions of gaseous halides and oxides by H₂, the mean absolute error was 0.46 eV (20% of the mean size) in ωB97M-V, 0.55 (23%) in ωB97M(2) and 0.35 (15%) in CCSD(T). So ωB97M-V missed our pass mark (0.5 eV and 15%). On the 26 reactions by which the slabs' methods were checked, the mean absolute error was 0.72 eV (21% of the mean size) in ωB97M-V, 0.85 (25%) in ωB97M(2) and 0.32 (9.4%) in CCSD(T). On the 3 that burn ligands, the mean absolute error was 1.68 eV (2.7% of the mean size) in ωB97M-V, 1.68 (2.7%) in ωB97M(2) and 0.32 (2.1%) in CCSD(T) (on the 1 that gave a value). No scored case had Rh or Ir. The double hybrid ωB97M(2) can break down on Ni and Co complexes: it gives 4.0 eV for Ni(CO)4 → Ni + 4 CO, over twice CCSD(T)'s 1.9. No scored case had Co.", "enthalpy_at_25_°C_eV": {"ωB97M-V": -1.4, "ωB97M(2)": 2.3}}}, "doses": [{"dose": "Co(CO)3(NO)", "sum": "Co(CO)3(NO)(g) + Si* → CoSi(s) + 3 CO(g) + NO(g)", "steps": [{"step": "Co(CO)3(NO)(g) → Co(CO)3(NO)*", "rev-vdW-DF2": [-1.92, 0.0, 3.8, 3.7, 3.7], "r²SCAN+rVV10": [-2.33, 0.0, 3.8, 3.7, 3.7], "optB88-vdW": [-1.93, 0.0, 3.8, 3.7, 3.7], "RPBE": [-0.34, 0.0, 0.9, 0.4, 0.2]}, {"step": "Co(CO)3(NO)* → Co(CO)2(NO)* + CO*", "note": "Its top isn't a converged saddle, but is held where a learned potential's was.", "rev-vdW-DF2": [-2.05, 0.0, 13.0, 13.1, 13.1], "r²SCAN+rVV10": [-2.02, 0.0, 13.0, 13.1, 13.1], "optB88-vdW": [-1.99, 0.0, 13.0, 13.1, 13.1], "RPBE": [-2.31, 0.0, 13.0, 13.1, 13.1], "log10_prefactor": 13.1}, {"step": "Co(CO)2(NO)* → Co(CO)(NO)* + CO*", "rev-vdW-DF2": [-0.51, 0.1, 11.8, 12.0, 12.1], "r²SCAN+rVV10": [-0.61, 0.08, 12.0, 12.1, 12.3], "optB88-vdW": [-0.52, 0.1, 11.8, 12.0, 12.1], "RPBE": [-0.57, 0.07, 12.1, 12.2, 12.3], "bonds_at_the_saddle": "Co–C 2.35 Å", "log10_prefactor": 12.9}, {"step": "Co(CO)(NO)* → Co(NO)* + CO*", "rev-vdW-DF2": [0.1, 0.39, 9.2, 10.0, 10.5], "r²SCAN+rVV10": [0.08, 0.45, 8.6, 9.4, 10.0], "optB88-vdW": [0.12, 0.4, 9.2, 9.9, 10.4], "RPBE": [0.1, 0.3, 10.3, 10.8, 11.2], "bonds_at_the_saddle": "Co–C 3.05 Å", "log10_prefactor": 13.4}, {"step": "Co(NO)* → Co* + NO*", "rev-vdW-DF2": [0.57, 0.75, 4.9, 6.3, 7.2], "r²SCAN+rVV10": [0.69, 0.84, 3.9, 5.5, 6.6], "optB88-vdW": [0.56, 0.72, 5.2, 6.5, 7.4], "RPBE": [0.36, 0.66, 5.8, 7.0, 7.9], "bonds_at_the_saddle": "Co–O 2.57 Å", "log10_prefactor": 12.8}, {"step": "CO* → CO(g)", "times": "3", "rev-vdW-DF2": [2.08, 2.08, -5.6, -1.9, 0.6], "r²SCAN+rVV10": [2.26, 2.26, -7.5, -3.5, -0.7], "optB88-vdW": [2.04, 2.04, -5.2, -1.6, 0.9], "RPBE": [1.72, 1.72, -1.7, 1.3, 3.4], "log10_prefactor": 16.4}, {"step": "NO* → NO(g)", "rev-vdW-DF2": [2.54, 2.54, -10.1, -5.6, -2.5], "r²SCAN+rVV10": [2.53, 2.53, -10.1, -5.6, -2.4], "optB88-vdW": [2.47, 2.47, -9.5, -5.1, -2.0], "RPBE": [2.09, 2.09, -5.4, -1.7, 0.9], "log10_prefactor": 16.7}, {"step": "Co* → Co(s)", "note": "r²SCAN+rVV10's energy is left out, since the adatom's borrowed change with spin wouldn't cancel against the solid's own. That functional's simulation still uses it.", "reaction_energy_eV": {"rev-vdW-DF2": -1.12, "optB88-vdW": -1.08, "RPBE": -0.96}}, {"step": "1/2 Co(s) + Si* → 1/2 CoSi2(s)", "times": "2", "reaction_energy_eV": {"rev-vdW-DF2": -0.59, "r²SCAN+rVV10": -0.55, "optB88-vdW": -0.58, "RPBE": -0.57}}, {"step": "CoSi2(s) → CoSi(s) + Si*", "reaction_energy_eV": {"rev-vdW-DF2": 0.09, "r²SCAN+rVV10": 0.16, "optB88-vdW": 0.17, "RPBE": 0.09}}]}, {"dose": "Si2H6", "sum": "CoSi(s) + Si2H6(g) → CoSi2(s) + 3 H2(g) + Si*", "steps": [{"step": "Si2H6(g) → Si2H6*", "rev-vdW-DF2": [-2.26, 0.0, 5.0, 5.0, 4.9], "r²SCAN+rVV10": [-2.67, 0.0, 5.0, 5.0, 4.9], "optB88-vdW": [-2.06, 0.0, 5.0, 5.0, 4.9], "RPBE": [-1.33, 0.0, 5.0, 5.0, 4.9]}, {"step": "Si2H6* → SiH3SiH2* + H*, with no saddle by assumption", "note": "Many starts of Si2H6* fell apart as they relaxed on the learned potential PET-MAD, so the simulation lets it split and rejoin with no saddle, beside any path that has one. DFT didn't test that.", "reaction_energy_eV": {"rev-vdW-DF2": -0.5, "r²SCAN+rVV10": -0.54, "optB88-vdW": -0.39, "RPBE": -0.41}}, {"step": "SiH3SiH2* → SiH2* + SiH3*", "rev-vdW-DF2": [0.28, 0.36, 8.9, 9.6, 10.1], "r²SCAN+rVV10": [0.17, 0.31, 9.4, 10.0, 10.4], "optB88-vdW": [0.35, 0.35, 9.0, 9.6, 10.1], "RPBE": [0.38, 0.39, 8.6, 9.3, 9.8], "bonds_at_the_saddle": "Si–Si 3.16 Å", "log10_prefactor": 12.7}, {"step": "SiH3* → SiH2* + H*", "rev-vdW-DF2": [0.04, 0.2, 11.6, 11.9, 12.1], "r²SCAN+rVV10": [-0.02, 0.16, 12.1, 12.3, 12.5], "optB88-vdW": [0.09, 0.25, 11.1, 11.5, 11.8], "RPBE": [0.06, 0.18, 11.8, 12.1, 12.3], "bonds_at_the_saddle": "Si–H 2.28 Å", "log10_prefactor": 13.7}, {"step": "SiH2* → SiH* + H*", "times": "2", "rev-vdW-DF2": [0.24, 0.24, 11.4, 11.8, 12.0], "r²SCAN+rVV10": [0.4, 0.4, 9.8, 10.5, 11.0], "optB88-vdW": [0.25, 0.25, 11.4, 11.8, 12.0], "RPBE": [0.24, 0.24, 11.3, 11.7, 11.9], "bonds_at_the_saddle": "Si–H 2.51 Å", "log10_prefactor": 13.9}, {"step": "SiH* → Si* + H*", "times": "2", "rev-vdW-DF2": [-0.04, 0.01, 12.9, 12.9, 13.0], "r²SCAN+rVV10": [-0.05, 0.0, 13.0, 13.1, 13.1], "optB88-vdW": [-0.04, 0.03, 12.7, 12.8, 12.8], "RPBE": [-0.05, 0.02, 12.9, 12.9, 13.0], "bonds_at_the_saddle": "Si–H 2.17 Å", "log10_prefactor": 13.1}, {"step": "CoSi(s) + Si* → CoSi2(s)", "reaction_energy_eV": {"rev-vdW-DF2": -0.09, "r²SCAN+rVV10": -0.16, "optB88-vdW": -0.17, "RPBE": -0.09}}, {"step": "2 H* → H2*", "times": "3", "rev-vdW-DF2": [-0.21, 0.22, 11.6, 12.0, 12.3], "r²SCAN+rVV10": [-0.26, 0.16, 12.2, 12.5, 12.7], "optB88-vdW": [-0.2, 0.26, 11.1, 11.6, 11.9], "RPBE": [-0.21, 0.26, 11.1, 11.6, 11.9], "bonds_at_the_saddle": "H–H 1.97 Å", "log10_prefactor": 13.9}, {"step": "H2* → H2(g)", "times": "3", "rev-vdW-DF2": [0.66, 0.66, 8.5, 9.6, 10.3], "r²SCAN+rVV10": [0.83, 0.83, 6.6, 8.0, 9.0], "optB88-vdW": [0.59, 0.59, 9.2, 10.2, 10.8], "RPBE": [0.44, 0.44, 10.8, 11.5, 11.9], "log10_prefactor": 15.3}]}]}, "competing_reactions": {"fastest_steps_of_each_reactant_and_ligand": {"Co(CO)3(NO)*": [{"step": "Co(CO)3(NO)* → Co(CO)3* + NO*", "note": "Its top isn't a converged saddle, but is held where a learned potential's was.", "rev-vdW-DF2": [-1.47, 0.0, 13.0, 13.1, 13.1], "r²SCAN+rVV10": [-1.44, 0.0, 13.0, 13.1, 13.1], "optB88-vdW": [-1.39, 0.0, 13.0, 13.1, 13.1], "RPBE": [-1.76, 0.0, 13.0, 13.1, 13.1], "log10_prefactor": 13.1}, {"step": "Co(CO)3(NO)* → Co(CO)2(NO)* + CO*", "values": "as above"}, {"step": "Co(CO)3(NO)* → Co(CO)3(NO)(g)", "rev-vdW-DF2": [1.92, 1.92, -1.0, 2.5, 4.9], "r²SCAN+rVV10": [2.33, 2.33, -5.4, -1.1, 1.8], "optB88-vdW": [1.93, 1.93, -1.1, 2.3, 4.8], "RPBE": [0.34, 0.34, 13.0, 13.1, 13.1], "log10_prefactor": 19.3}], "Si2H6*": [{"step": "Si2H6* → SiH3SiH2* + H*, with no saddle by assumption", "values": "as above"}, {"step": "Si2H6* → SiH3SiH2* + H*", "rev-vdW-DF2": [-0.5, 0.2, 11.2, 11.6, 11.8], "r²SCAN+rVV10": [-0.54, 0.21, 11.2, 11.5, 11.8], "optB88-vdW": [-0.39, 0.23, 11.0, 11.3, 11.6], "RPBE": [-0.41, 0.24, 10.9, 11.3, 11.5], "bonds_at_the_saddle": "Si–H 2.62 Å", "log10_prefactor": 13.4}, {"step": "Si2H6* → 2 SiH3*", "rev-vdW-DF2": [-0.26, 0.52, 6.7, 7.7, 8.4], "r²SCAN+rVV10": [-0.35, 0.61, 5.8, 6.9, 7.7], "optB88-vdW": [-0.13, 0.49, 7.0, 7.9, 8.5], "RPBE": [-0.09, 0.61, 5.7, 6.9, 7.6], "bonds_at_the_saddle": "Si–Si 3.40 Å", "log10_prefactor": 12.2}, {"step": "Si2H6* → Si2H6(g)", "rev-vdW-DF2": [2.26, 2.26, -6.6, -2.5, 0.3], "r²SCAN+rVV10": [2.67, 2.67, -11.0, -6.1, -2.7], "optB88-vdW": [2.06, 2.06, -4.4, -0.7, 1.9], "RPBE": [1.33, 1.33, 3.3, 5.6, 7.3], "log10_prefactor": 17.4}], "CO*": [{"step": "CO* → CO(g)", "values": "as above"}, {"step": "CO* → C* + O*", "rev-vdW-DF2": [1.45, 2.74, -16.5, -11.6, -8.1], "r²SCAN+rVV10": [1.52, 2.84, -17.6, -12.5, -8.9], "optB88-vdW": [1.36, 2.79, -17.1, -12.0, -8.5], "RPBE": [2.04, 3.03, -19.7, -14.2, -10.3], "bonds_at_the_saddle": "C–O 1.86 Å", "log10_prefactor": 12.5}], "NO*": [{"step": "NO* → N* + O*", "rev-vdW-DF2": [-1.33, 0.94, 2.4, 4.0, 5.2], "r²SCAN+rVV10": [-1.61, 0.88, 3.0, 4.5, 5.6], "optB88-vdW": [-1.51, 0.87, 3.1, 4.6, 5.7], "RPBE": [-0.88, 1.24, -0.8, 1.4, 2.9], "bonds_at_the_saddle": "N–O 1.62 Å", "log10_prefactor": 12.3}, {"step": "NO* → NO(g)", "values": "as above"}]}, "the_precursor_alone": {"about": "One dose and purge of the precursor on the clean face at 400 °C, in rev-vdW-DF2's simulation.", "gases_given_off_less_taken_up_per_nm2": {"CO(g)": 100, "Co(CO)3(NO)(g)": -34, "NO(g)": 20, "N2(g)": 6.7, "CO2(g)": 1.1}, "left_on_each_nm2": {"O*": 12, "Co*": 0.12}, "one_of_its_routes": "Co(CO)3(NO)(g) → Co(s) + 3 CO(g) + NO(g)", "steps": [{"step": "Co(CO)3(NO)(g) → Co(CO)3(NO)*", "values": "as above"}, {"step": "Co(CO)3(NO)* → Co(CO)2(NO)* + CO*", "values": "as above"}, {"step": "Co(CO)2(NO)* → Co(CO)(NO)* + CO*", "values": "as above"}, {"step": "Co(CO)(NO)* → Co(NO)* + CO*", "values": "as above"}, {"step": "Co(NO)* → Co* + NO*", "values": "as above"}, {"step": "CO* → CO(g)", "times": "3", "values": "as above"}, {"step": "NO* → NO(g)", "values": "as above"}, {"step": "Co* → Co(s)", "values": "as above"}]}, "by_thermodynamics": {"about": "Each reactant's most favourable overall reaction by itself or with the film, whatever its rate, among the calculated solids and this network's gases, by rev-vdW-DF2's free energy at 300 °C.", "Co(CO)3(NO)": {"reaction": "13/2 CoSi(s) + Co(CO)3(NO)(g) → 15/4 Co2Si(s) + 1/4 Si3N4(s) + 2 SiO2(s) + 3 C(s)", "electronic energy, and free energy at 200, 300 and 400 °C with each gas at 1 bar, in eV": {"rev-vdW-DF2": [-11.88, -10.16, -9.83, -9.49], "r²SCAN+rVV10": [-13.62, -11.89, -11.56, -11.22], "optB88-vdW": [-12.88, -11.16, -10.83, -10.49], "RPBE": [-9.12, -7.4, -7.07, -6.73]}, "agreement": "The functionals agree on the sign at 300 °C, where they differ by up to 4.49 eV, or 46% of its mean size."}, "Si2H6": {"reaction": "2 CoSi(s) + Si2H6(g) → 2 CoSi2(s) + 3 H2(g)", "electronic energy, and free energy at 200, 300 and 400 °C with each gas at 1 bar, in eV": {"rev-vdW-DF2": [-0.91, -1.91, -2.09, -2.28], "r²SCAN+rVV10": [-0.98, -1.97, -2.16, -2.35], "optB88-vdW": [-0.77, -1.77, -1.95, -2.14], "RPBE": [-0.42, -1.42, -1.6, -1.79]}, "agreement": "The functionals agree on the sign at 300 °C, where they differ by up to 0.56 eV, or 29% of its mean size."}}, "decomposition_in_the_gas": {"method": "Single points in Gaussian bases in our DFT code, on PBE0-D3(BJ) structures, for the single steps that a search with the learned potential OrbMol-v2 found likeliest. Saddles have transition-state theory's rates, and bonds that break without one a ceiling, from rejoining at every collision. The rates are for 10 Pa of the vapour in 100 Pa of N2, and are forward ones alone, so less is lost where the products rejoin. Surfaces, chains and routes of several steps aren't counted, and can be far faster. Against 5 measured rates of silanes' and aluminium alkyls' eliminations at high pressure, the rates were off by a mean factor of 18.1 in ωB97M-V, 19.8 in PBE0-D3(BJ) and 86.0 in r²SCAN-D4. As free-energy barriers, in ωB97M-V, 8 differences between them of over 0.2 eV (0.68 on average) were 29% off, and 100% had the right sign. So ωB97M-V missed our pass mark (tenfold, with differences under 50% off and 85% right in sign). No transition metal's rate was checked, nor the slowing at low pressure. These rates aren't in the simulation.", "Co(CO)3(NO)": {"fastest_at_400_°C": "Co(CO)3(NO) → Co(CO)2(NO) + CO", "doubts": ["Some of these results are doubtful; see the notes after them."], "log10 of a ceiling on the calculated channels' forward rate per second at 200, 300 and 400 °C": {"ωB97M-V": [3.1, 4.5, 5.4], "PBE0-D3(BJ)": [1.3, 3.2, 4.4], "r²SCAN-D4": [-2.5, 0.6, 2.5], "ωB97M(2)": [-10.8, -5.6, -2.1]}, "notes_on_the_results": {"doubts": ["The energy of Co(CO)3(NO) → Co(CO)2(NO) + CO by ωB97M(2) lies 78 kJ/mol outside the other functionals' 125 to 198 (all electronic). Either side may be wrong.", "CCSD(T)'s energy of Co(CO)3(NO) → Co(CO)2(NO) + CO isn't given, as its restricted orbitals can't hold opposed spins."]}}, "Si2H6": {"fastest_at_400_°C": "Si2H6 → SiH4 + SiH2", "doubts": ["Some of these results are doubtful; see the notes after them."], "log10 of the calculated channels' forward rate per second at 200, 300 and 400 °C": {"ωB97M-V": [-7.6, -3.8, -1.2], "PBE0-D3(BJ)": [-9.8, -5.4, -2.5], "r²SCAN-D4": [-9.9, -5.5, -2.6], "ωB97M(2)": [-8.0, -4.1, -1.5], "CCSD(T)": [-8.0, -4.1, -1.5]}, "notes_on_the_results": {"doubts": ["This molecule is one of the check's. At 327 °C and high pressure, ωB97M-V's rate for single molecules is 25 times too fast."]}}}}, "simulated_growth": {"about": "Simulated every 25 °C. Growth is the metal's atoms a nm² in the last cycle, and counts from 0.15. It's unlimited, as in chemical vapour deposition, if it's over 30 or if a dose of the precursor by itself still deposits over a quarter as much after 200 to 1,900 s of it, on the shared steps, which lack any traps or routes that this cycle's add. That deposit may then still be changing, by tenfold or more. What one reactant deposits otherwise is named at about that share, and etching is a net loss of the metal. Such rates assume an endless supply of gas. Self-limited growth needn't be saturated, since the cycle may clear the residues that stop a reactant by itself. A window is where growth is self-limited, the metal's share of the deposit is within 9 at.% of the film's, the precursor doesn't go on depositing with its residues, and no foreign solid is named. One is named only if it's favoured at the end of every dose (in unlimited growth, of the precursor's), among the elements and the incomplete set of compounds, nearly all binary, that were calculated. The face also has to hold over one atom a nm² of each of its foreign elements, even if only in whole ligands, so a solid may be favoured within a window too. Of several, the one that gains most for each of its atoms is named, though another may be more stable. Here the precursor by itself gets up to 2,900 s, which end in up to 600 doses of 2 s. Wherever growth passed those tests as self-limited, up to five cycles were also run with the precursor's dose 100 times as long, and likewise with that of any co-reactant with Al or Zn. The precursor's part of a deposit is its metal, and that co-reactant's is all the rest. Unless that part was then under 4.5 atoms a nm², or under 7.5 times the usual growth, whole runs followed with the dose 10 and 100 times as long, and one that swings gives its mean. A rise from one length to the next is steep if each usual dose's length adds over 0.15 atoms a nm², and over a quarter of the usual growth. Growth doesn't count as self-limited where that part passes 45 atoms a nm² (80 for the precursor on a metal, with a co-reactant of Si or B, or with one of Al or Zn where the precursor alone deposits under 0.15) with or after a steep rise, even if it then levels off. Where the hundredfold dose gave under 45, but over 13.5 and over 22.5 times the usual growth, a dose 1,000 times as long was run too, which counts only if its own rise is steep. All those runs start from the clean face, which a longer dose can poison sooner, so a rise can be missed. The amounts are given up to 400 °C, and not for the further runs. All four functionals put every checked deposition from a halide, a carbonyl or RuO4 too far uphill, by about half of its enthalpy's mean size, so a lack of growth, or etching, may be false even where they agree.", "doubt": "Any metal from the precursor by itself grows at this compound face's rates, though it would soon cover the face, so such growth may be false. The precursor's carbon has no sink in the model's main runs, so any that stays shuts the face, and limits the growth by assumption. A lack of deposition by the precursor alone, or a window's upper end, is therefore no sign that it's stable. In the other limit, if its carbon can also become graphite with no barrier, which may be too easy, the precursor alone first goes on depositing at 200 °C in rev-vdW-DF2. Only bare C atoms and chains become graphite, so any other fragments can jam the face, and delay that by over 100 K. Growth counts as self-limited at 250 to 425 °C in RPBE, though it's unlimited at a lower temperature. Only thresholds tell the two apart, so it may still rise in step with the dose. In rev-vdW-DF2 at 400 °C a dose converts or removes nearly all of the main solid in the one layer within reach, so with a deeper reach it might go on. Near or below the simulated amounts of O*, DFT's layers rebuild the face or react, so their saturation is unsure, and a real face may go on reacting.", "rev-vdW-DF2": {"outcomes": {"50 to 175 °C": "no growth of CoSi, with solid Si3N4 favoured", "200 °C": "no growth of CoSi, with solid SiO2 favoured; the precursor by itself deposits more if its residues can form CoN (which is unstable to its elements at 300 °C, and so stands for an impure film)", "225 °C": "self-limited growth, off the film's composition, with solid SiO2 favoured; the precursor by itself deposits more if its residues can form CoN (which is unstable to its elements at 300 °C, and so stands for an impure film)", "250 °C": "growth, off the film's composition, with solid SiO2 favoured; the deposit rises steeply with a longer dose of Co(CO)3(NO), to several layers; the precursor by itself deposits more if its residues can form CoN (which is unstable to its elements at 300 °C, and so stands for an impure film)", "275 to 375 °C": "unlimited growth, off the film's composition, with solid SiO2 favoured", "400 to 600 °C": "unlimited growth, off the film's composition, with solid SiO2 favoured; a dose converts or removes nearly all of the main solid within reach, so the amounts may depend on that assumed depth", "625 to 650 °C": "unlimited growth, off the film's composition, with solid SiO2 favoured; a dose converts or removes nearly all of the main solid within reach, so the amounts may depend on that assumed depth; the precursor by itself deposits more if its residues can form CoN (which is unstable to its elements at 300 °C, and so stands for an impure film)"}, "°C": [100, 150, 200, 250, 300, 350, 400], "Co in a cycle": [0, 0.065, 0.12, 2.5, 3.6, 5.7, 7.4], "Si in a cycle": [0, 0.13, 0.24, 4.9, 7.2, 11, 15], "Co from the precursor alone, with no sink for its carbon": [0, 0, 0.0068, 0.53, 1.5, 2.2, 2.9], "the same if its residues can form solids": [0, 0.0092, 0.42, 1.2, 1.5, 2.2, 2.9], "Co from the precursor alone, if its residues can form solids, and its carbon graphite, with no barrier": [0, 0.0092, 0.41, 1.2, 1.5, 2.2, 2.9], "atoms a nm² in a cycle with longer doses of Co(CO)3(NO)": {"250 °C": {"times as long": [1, 10, 100], "Co": [2.5, 14, 120], "Si": [4.9, 28, 250]}}, "still_changing_in_the_last_cycle": "125 and 175 to 225 °C", "earlier_cycles_that_did_grow_where_the_last_doesn't,_if_ten_or_more": {"175 °C": 30, "200 °C": 92}, "C left in broken ligands by its first dose": [0, 0, 0, 0, 0, 0, 0], "at_200_°C_where_the_cycles_give_no_growth": {"left_on_each_nm2": {"Si*": 15, "O*": 12, "N*": 0.76}, "most_limiting_step": "NO* → NO(g), in the dose and purge of Co(CO)3(NO). Its barrier on the bare face is 2.54 eV. Made ten times faster both ways, it raises the growth a few cycles later from 0.12 to 2.8, the most of 23 tried that pile up no residue. Over the last 20 of 200 more cycles the mean growth is 4.1 with that haste, and 0.058 without."}}, "r²SCAN+rVV10": {"outcomes": {"50 to 175 °C": "no growth of CoSi, with solid Si3N4 favoured", "200 to 225 °C": "no growth of CoSi, with solid Si3N4 favoured; the precursor by itself deposits more if its residues can form Co3O4", "250 °C": "no growth of CoSi, with solid Si3N4 favoured; the precursor by itself deposits more if its residues can form CoN (which is unstable to its elements at 300 °C, and so stands for an impure film)", "275 °C": "no growth of CoSi, with solid SiO2 favoured; the precursor by itself deposits more if its residues can form CoN (which is unstable to its elements at 300 °C, and so stands for an impure film)", "300 °C": "growth, off the film's composition, with solid SiO2 favoured; the deposit rises steeply with a longer dose of Co(CO)3(NO), to several layers; the precursor by itself deposits more if its residues can form CoN (which is unstable to its elements at 300 °C, and so stands for an impure film)", "325 to 575 °C": "unlimited growth, off the film's composition, with solid SiO2 favoured; a dose converts or removes nearly all of the main solid within reach, so the amounts may depend on that assumed depth; the precursor by itself deposits more if its residues can form CoN (which is unstable to its elements at 300 °C, and so stands for an impure film)", "600 to 650 °C": "unlimited growth, off the film's composition, with solid SiO2 favoured; a dose converts or removes nearly all of the main solid within reach, so the amounts may depend on that assumed depth; the precursor by itself deposits more if its residues can form CoO"}, "°C": [100, 150, 200, 250, 300, 350, 400], "Co in a cycle": [0, 0.014, 0.039, 0.046, 16, 26], "Si in a cycle": [0, 0.029, 0.077, 0.093, 32, 52], "Co from the precursor alone, with no sink for its carbon": [0, 0, 0.02, 0.022, 0.1, 12, 15], "the same if its residues can form solids": [0, 0, 0.49], "Co from the precursor alone, if its residues can form solids, and its carbon graphite, with no barrier": [0, 0, 0.49], "atoms a nm² in a cycle with longer doses of Co(CO)3(NO)": {"300 °C": {"times as long": [1, 10, 100], "Co": [11, 1300], "Si": [22, 2600]}}, "still_changing_in_the_last_cycle": "225 to 300 °C", "earlier_cycles_that_did_grow_where_the_last_doesn't,_if_ten_or_more": {"175 °C": 11, "250 °C": 33, "275 °C": 76}, "C left in broken ligands by its first dose": [0, 0, 0, 0, 0, 0, 0], "at_275_°C_where_the_cycles_give_no_growth": {"left_on_each_nm2": {"Si*": 15, "O*": 12, "N*": 0.45}, "most_limiting_step": "None was confirmed. Making 2 N* → N2* ten times faster both ways raises the growth a few cycles later from 0.094 to 0.18, the most of 17 tried that pile up no residue, but that gain fades. Over the last 20 of 200 more cycles the mean growth is 0.062 with that haste, and 0.063 without. No other step was followed so long."}}, "optB88-vdW": {"outcomes": {"50 to 150 °C": "no growth of CoSi, with solid Si3N4 favoured", "175 to 200 °C": "no growth of CoSi, with solid Si3N4 favoured; the precursor by itself deposits more if its residues can form CoN (which is unstable to its elements at 300 °C, and so stands for an impure film)", "225 to 250 °C": "no growth of CoSi, with solid SiO2 favoured; the precursor by itself deposits more if its residues can form CoN (which is unstable to its elements at 300 °C, and so stands for an impure film)", "275 to 300 °C": "self-limited growth, off the film's composition, with solid SiO2 favoured; the precursor by itself deposits more if its residues can form CoN (which is unstable to its elements at 300 °C, and so stands for an impure film)", "325 to 400 °C": "growth, off the film's composition, with solid SiO2 favoured; the deposit rises steeply with a longer dose of Co(CO)3(NO), to several layers; the precursor by itself deposits more if its residues can form CoN (which is unstable to its elements at 300 °C, and so stands for an impure film)", "425 to 600 °C": "growth, off the film's composition, with solid SiO2 favoured; the deposit rises steeply with a longer dose of Co(CO)3(NO), to several layers", "625 to 650 °C": "growth, off the film's composition, with solid SiO2 favoured; a dose converts or removes nearly all of the main solid within reach, so the amounts may depend on that assumed depth; the deposit rises steeply with a longer dose of Co(CO)3(NO), to several layers"}, "°C": [100, 150, 200, 250, 300, 350, 400], "Co in a cycle": [0, 0.0081, 0.033, 0.14, 1.3, 1.7, 2.2], "Si in a cycle": [0, 0.016, 0.065, 0.28, 2.6, 3.3, 4.4], "Co from the precursor alone, with no sink for its carbon": [0, 0.0059, 0, 0.023, 0.17, 0.32, 0.39], "the same if its residues can form solids": [0, 0.0092, 1.4, 1.1, 0.87, 0.74, 0.66], "Co from the precursor alone, if its residues can form solids, and its carbon graphite, with no barrier": [0, 0.0092, 1.4, 1.1, 0.87, 0.74, 0.66], "atoms a nm² in a cycle with longer doses of Co(CO)3(NO)": {"275 °C": {"times as long": [1, 10, 100], "Co": [0.5, 1.4, 10], "Si": [1.0, 2.8, 21]}, "300 °C": {"times as long": [1, 10, 100, 1000], "Co": [1.3, 6.8, 33, 260], "Si": [2.6, 14, 67, 520]}, "325 °C": {"times as long": [1, 10, 100], "Co": [1.5, 7.6, 47], "Si": [2.9, 15, 95]}, "350 °C": {"times as long": [1, 10, 100], "Co": [1.7, 8.5, 53], "Si": [3.3, 17, 100]}, "375 °C": {"times as long": [1, 10, 100], "Co": [1.9, 9.3, 56], "Si": [3.7, 110]}, "400 °C": {"times as long": [1, 10, 100], "Co": [2.2, 10, 60], "Si": [4.4, 21, 120]}}, "still_changing_in_the_last_cycle": "150 and 200 to 275 °C", "earlier_cycles_that_did_grow_where_the_last_doesn't,_if_ten_or_more": {"225 °C": 53, "250 °C": 97}, "C left in broken ligands by its first dose": [0, 0, 0, 0, 0, 0, 0], "at_250_°C_where_the_cycles_give_no_growth": {"left_on_each_nm2": {"Si*": 14, "O*": 12, "N*": 0.44}, "most_limiting_step": "NO* → NO(g), in the dose and purge of Co(CO)3(NO). Its barrier on the bare face is 2.47 eV. Made ten times faster both ways, it raises the growth a few cycles later from 0.14 to 1.3, the most of 18 tried that pile up no residue. Over the last 20 of 200 more cycles the mean growth is 1.3 with that haste, and 0.071 without."}}, "RPBE": {"outcomes": {"50 to 200 °C": "no growth of CoSi, with solid Si3N4 favoured", "225 °C": "unlimited growth, off the film's composition, with solid Si3N4 favoured", "250 to 275 °C": "self-limited growth, off the film's composition, with solid Si3N4 favoured", "300 to 425 °C": "self-limited growth, off the film's composition, with solid SiO2 favoured", "450 to 650 °C": "unlimited growth, off the film's composition, with solid SiO2 favoured"}, "°C": [100, 150, 200, 250, 300, 350, 400], "Co in a cycle": [0.034, 0.042, 0.14, 0.57, 0.8, 0.83, 0.8], "Si in a cycle": [0.068, 0.083, 0.27, 1.1, 1.6, 1.7, 1.6], "Co from the precursor alone, with no sink for its carbon": [0.032, 0.041, 0.072, 0.13, 0.15, 0.16, 0.18], "the same if its residues can form solids": [0.032, 0.042, 0.087, 0.13, 0.15, 0.16, 0.18], "Co from the precursor alone, if its residues can form solids, and its carbon graphite, with no barrier": [0.032, 0.042, 0.087, 0.13, 0.15, 0.16, 0.18], "atoms a nm² in a cycle with longer doses of Co(CO)3(NO)": {"250 °C": {"times as long": [1, 10, 100], "Co": [0.57, 2.0, 13], "Si": [1.1, 4.0, 25]}, "275 °C": {"times as long": [1, 10, 100], "Co": [0.72, 2.5, 15], "Si": [1.4, 5.0, 30]}, "300 °C": {"times as long": [1, 10, 100], "Co": [0.8, 2.8, 16], "Si": [1.6, 5.6, 32]}, "325 °C": {"times as long": [1, 10, 100], "Co": [0.82, 3.0, 17], "Si": [1.6, 6.0, 35]}, "350 °C": {"times as long": [1, 10, 100], "Co": [0.83, 3.2, 19], "Si": [1.7, 6.5, 37]}, "375 °C": {"times as long": [1, 10, 100, 1000], "Co": [0.8, 3.3, 20, 170], "Si": [1.6, 6.7, 39, 350]}, "400 °C": {"times as long": [1, 10, 100, 1000], "Co": [0.8, 3.5, 21, 190], "Si": [1.6, 7.0, 42, 370]}}, "still_changing_in_the_last_cycle": "50 °C", "earlier_cycles_that_did_grow_where_the_last_doesn't,_if_ten_or_more": {"175 °C": 13, "200 °C": 15}, "C left in broken ligands by its first dose": [0, 0, 0, 0, 0, 0, 0], "at_200_°C_where_the_cycles_give_no_growth": {"left_on_each_nm2": {"Si*": 14, "N*": 5.1, "O*": 1.4, "NO*": 0.91}, "most_limiting_step": "None was confirmed. Making 2 N* → N2* ten times faster both ways raises the growth a few cycles later from 0.14 to 0.22, the most of 28 tried that pile up no residue, but that gain fades. Over the last 20 of 200 more cycles the mean growth is 0.2 with that haste, and 0.14 without. No other step was followed so long."}}, "rev-vdW-DF2, if every adsorbate crowds every other": {"50 to 75 °C": "no growth of CoSi, with solid Si3N4 favoured", "100 to 125 °C": "no growth of CoSi, with solid SiO2 favoured", "150 °C": "the equations couldn't be integrated", "175 °C": "no growth of CoSi", "200 °C": "no growth of CoSi; the precursor by itself deposits more if its residues can form CoN (which is unstable to its elements at 300 °C, and so stands for an impure film)", "225 °C": "growth, off the film's composition, with solid Si3N4 favoured; a dose converts or removes nearly all of the main solid within reach, so the amounts may depend on that assumed depth; the deposit rises steeply with a longer dose of Co(CO)3(NO), to several layers", "250 °C": "growth, off the film's composition; the deposit rises steeply with a longer dose of Co(CO)3(NO), to several layers", "275 to 600 °C": "no growth of CoSi", "625 to 650 °C": "no growth of CoSi; the precursor by itself deposits more if its residues can form CoN (which is unstable to its elements at 300 °C, and so stands for an impure film)"}}, "one_simulated_cycle": {"about": "Cycle 89 of rev-vdW-DF2's simulation at 250 °C, on each nm². Only the largest amounts are given.", "doses": [{"dose": "Co(CO)3(NO)", "gases_given_off_less_taken_up": {"CO(g)": 7.4, "Co(CO)3(NO)(g)": -2.5, "NO(g)": 2.4, "CO2(g)": 0.011, "N2(g)": 0.0075}, "left_after_its_purge": {"Si*": 13, "O*": 13, "N*": 0.2}, "change_in_solids": {"CoSi(s)": 2.4, "CoSi2(s)": 0.1}}, {"dose": "Si2H6", "gases_given_off_less_taken_up": {"H2(g)": 7.4, "Si2H6(g)": -2.5, "H2O(g)": 0.022, "N2(g)": 0.0094}, "left_after_its_purge": {"Si*": 15, "O*": 13, "N*": 0.18}, "change_in_solids": {"CoSi2(s)": 2.4, "CoSi(s)": -2.4}}]}, "simulated_window_up_to_400_°C": {"rev-vdW-DF2": "none", "r²SCAN+rVV10": "none", "optB88-vdW": "none", "RPBE": "none", "agreement": "No functional has one.", "rev-vdW-DF2, if every adsorbate crowds every other": "none", "self-limited growth, without the window's other conditions": {"rev-vdW-DF2": "225 °C", "r²SCAN+rVV10": "none", "optB88-vdW": "275 to 300 °C", "RPBE": "250 to 400 °C"}}}